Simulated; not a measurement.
{"material": "amorphous Ge₃₆As₂₆Se₃₈", "family": "selector and phase-change alloys", "design": {"base": "As", "second": "Ge", "second_percent": 36, "third": "Se", "third_percent": 38, "fourth": null, "fourth_percent": 0}, "nominal_atomic_percent": {"As": 26.0, "Ge": 36.0, "Se": 38.0}, "method": "A learned potential (a NEP) cooled 6 melts of about 100 atoms (starting temperature 1200 K) at 0.7 K/ps, under 0.3 GPa, and another, PET-MAD, annealed them. r²SCAN+rVV10 then relaxed each glass's atoms and volume at 0 K. The melts were cooled under a load, which was chosen to bring six trial glasses near their measured densities. So fast a quench leaves more disorder than a real glass has, and the composition may really crystallise or unmix. VASP then calculated the cells in r²SCAN+rVV10 at one k-point, without spin. A cell counts as relaxed if no force is over 0.15 eV/Å. A learned potential proposes how the ions follow a strain or a field, and directions in which it slides are pinned. That can leave one cell's modulus a fifth too high. The moduli are Voigt's averages, an upper bound. Neighbours are counted within 0.4 Å of the sum of their covalent radii but not across four-membered rings, and their means are over the atoms. The mean bond length averages each kind of bond's median. The formation energy is from the elements' crystals and molecules, whose runs had their own cutoff and k-meshes, with no correction. The electrons' responses are plain r²SCAN's. The spectrum is of independent electrons on a finer mesh, with the empty bands raised by HSE06's shift. Tauc's line is fitted where α is 100,000 to 400,000 per cm. The index is at 1550 nm, from that spectrum alone. The index leaves out the defects' absorption, below the Tauc gap or under 0.25 eV in r²SCAN. A nearly gapless cell's index can be a fifth from the others'.", "check_against_measurements": {"summary": "Against measurements on chalcogenide films and glasses, this method's mean error, and its root-mean-square error in a change, were: density 3% low and 4% (32 cases, and 1 with no value); Young's modulus 14% low and 20% (32 cases); index 7% high and 11% (18 cases); dielectric constant κ 4% high and 24% (8 cases, and 2 with no value); Tauc gap 22% low and 29% (27 cases). Over amorphous materials of all sorts, they were 1% high and 2% for 50 bond lengths, and 1% high and 13% for 53 coordination numbers. Between like materials the Tauc gap did no better than predicting no change. There were too few cases to judge dielectric constant κ. No formation energy or thermal conductivity was compared.", "properties": {"density": {"bar": "met", "least_change_taken_as_resolved": "10%"}, "Young's modulus": {"bar": "missed, with an error in a change of 20%, against a bar of 13% and 44% for predicting no change", "least_change_taken_as_resolved": "22%"}, "refractive index": {"bar": "missed, with an error in a change of 11%, against a bar of 3.5% and 22% for predicting no change", "least_change_taken_as_resolved": "13%"}, "mean bond length": {"bar": "missed, with an error in a change of 2.7% among films, against a bar of 2% and 22% for predicting no change", "least_change_taken_as_resolved": "4%"}, "mean coordination number": {"bar": "missed, with an error in a change of 13% (15% among films), against a bar of 10% and 69% for predicting no change", "least_change_taken_as_resolved": "17%"}}, "failed": {"Tauc gap, between like materials": "an error in a change of 29%, against a bar of 9% and 24% for predicting no change"}}, "density_g_per_cm3": {"mean": 4.697, "standard_error": 0.042, "cells": 6}, "youngs_modulus_gpa": null, "refractive_index": null, "static_dielectric_constant": {"mean": 15.215, "standard_error": 0.97, "cells": 3}, "tauc_gap_ev": {"mean": 0.873, "standard_error": 0.09, "cells": 4}, "mean_coordination": {"mean": 2.99, "standard_error": 0.007, "cells": 6}, "mean_bond_length_angstrom": {"mean": 2.45, "standard_error": 0.004, "cells": 6}, "formation_energy_ev_per_atom": {"mean": -0.062, "standard_error": 0.004, "cells": 6}, "reuss_lower_bound_on_youngs_modulus_gpa": null, "neighbours": {"As": {"As": {"number": 1.282, "median_distance_angstrom": 2.49}, "Ge": {"number": 1.545, "median_distance_angstrom": 2.489}, "Se": {"number": 0.25, "median_distance_angstrom": 2.414}}, "Ge": {"As": {"number": 1.116, "median_distance_angstrom": 2.489}, "Ge": {"number": 0.574, "median_distance_angstrom": 2.525}, "Se": {"number": 2.106, "median_distance_angstrom": 2.414}}, "Se": {"As": {"number": 0.171, "median_distance_angstrom": 2.414}, "Ge": {"number": 1.996, "median_distance_angstrom": 2.414}}}, "spectrum": {"note": "Near and below the gap it includes the defect states that so fast a quench leaves. There one cell's transition can dominate, and so coarse a mesh can exaggerate it. Points that those lowest transitions dominate are left out.", "photon_energy_ev": [0.9, 1.4, 1.9, 2.4, 2.9, 3.4, 3.9], "epsilon_2": [1.528, 3.752, 5.69, 7.956, 9.423, 10.524, 11.401]}, "each_cells_hse06_gap_between_levels_at_gamma_ev": [0.975, 0.657, 1.044, 0.619], "hse06_shift_of_the_spectrum_ev": 0.369, "each_cells_refractive_index": [3.429, null, 3.474, 3.415], "notes_on_the_results": {"why_null": "Values of refractive_index and each_cells_refractive_index that aren't known to be sound are left out. Values of youngs_modulus_gpa and reuss_lower_bound_on_youngs_modulus_gpa that aren't known to be sound are left out.", "remarks": ["Cell 2 gave no response to a field. Its gap in r²SCAN is under 0.25 eV on the spectrum's finer mesh, which is too narrow for a finite field, and its response is left out.", "HSE06's highest filled and lowest empty levels at Γ may be a defect's.", "HSE06's shift is how much further apart it puts the six levels on each side of the gap, on average, than r²SCAN does.", "Tauc's line is fitted to the cells' mean r²SCAN spectrum of independent electrons, raised by HSE06's shift, where α is 100,000 to 400,000 cm⁻¹.", "The cells that have a spectrum have a mean density of 4.686 g/cm³."]}, "run_times": ["melt and quench on a learned NEP in LAMMPS, and an anneal on PET-MAD-S 1.6, 6 runs (100 atoms): 1,165 to 1,392 s each on 4 vCPUs (AMD EPYC).", "r²SCAN+rVV10 relaxation in VASP, 6 runs (100 atoms): 890 to 1,498 s each on 16 vCPUs (AMD EPYC).", "r²SCAN response to a field in VASP, 4 runs (100 atoms): 1,472 to 3,930 s each on 16 vCPUs (AMD EPYC).", "r²SCAN+rVV10 force constants in VASP, 4 runs (100 atoms): 526 to 707 s each on 16 vCPUs (AMD EPYC).", "r²SCAN+rVV10 elastic constants in VASP, 6 runs (100 atoms): 828 to 1,061 s each on 16 vCPUs (AMD EPYC).", "HSE06 levels in VASP, 4 runs (100 atoms): 177 to 245 s each on 16 vCPUs (AMD EPYC).", "r²SCAN optical spectrum in VASP, 4 runs (100 atoms): 575 to 694 s each on 16 vCPUs (AMD EPYC)."]}